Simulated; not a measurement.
{"formula": "Rb3Ce3CdS8", "space_group": "R-3m", "property": "electric field gradients and quadrupole couplings", "method": {"name": "r²SCAN+rVV10", "program": "dft", "known_error": "These runs use the DFT code's usual PAW data, as the ground state did."}, "notes": ["The gradients are for atoms at rest. Vzz is the tensor's principal value of largest size. A coupling is the size of eQVzz/h, for the isotope's tabulated quadrupole moment Q (Stone, IAEA, INDC(NDS)-0833, 2021). A site's number counts its element's sites in the structure's order.", "Spin–orbit coupling is left out, which can move the gradients at and beside Ce. In our tests it moved some heavy elements' by next to nothing, and Bi's in Bi₂Se₃ by over half.", "The gradients are those of the magnetic state, whose order, uneven filling of the orbitals or slight distortion can give a site a gradient or an asymmetry that the structure's symmetry forbids. Where it makes a site's atoms differ, the largest is given. An NQR line leaves out the hyperfine field of that order, which would split it.", "The remaining notes are on the crystal's structure and ground state.", "r²SCAN leaves the 4f electron of trivalent Ce at the Fermi level, which can make an insulator a metal. A partly filled 4f shell has several states in r²SCAN, and a calculation can end in one that is up to 0.1 eV per atom above the lowest.", "r²SCAN+rVV10 can give a metal moments that are too large, or that the real one lacks, and can choose the wrong order."], "caution": "Some of these results are doubtful; see the notes after them.", "structure": {"cell": {"a": 8.145, "c": 23.014}, "sites": [["Rb", "9d", 0.5, 0, 0.5], ["Ce", "9e", 0.5, 0, 0], ["Cd", "3a", 0, 0, 0], ["S", "6c", 0, 0, 0.2677], ["S", "18h", 0.1648, 0.8352, 0.6033]], "relaxed_in": "r²SCAN+rVV10", "starting_structure": "a calculated one from the Alexandria database"}, "values": {"sites": {"Rb": {"Vzz_1e21_V_per_m2": -5.63, "asymmetry": 0.63, "Vzz_axis": "along c", "isotope": "87Rb", "quadrupole_coupling_size_MHz": 18.2, "highest_NQR_line_MHz": 9.67}, "Ce": {"Vzz_1e21_V_per_m2": null}, "Cd": {"Vzz_1e21_V_per_m2": 2.19, "asymmetry": 0.0}, "S1": {"Vzz_1e21_V_per_m2": 0.31, "asymmetry": 0.0, "isotope": "33S", "quadrupole_coupling_size_MHz": 0.514, "highest_NQR_line_MHz": 0.257}, "S2": {"Vzz_1e21_V_per_m2": 2.39, "asymmetry": 0.32, "isotope": "33S", "quadrupole_coupling_size_MHz": 4.01, "highest_NQR_line_MHz": 2.04}}}, "ground_state": {"method": "r²SCAN+rVV10", "program": "dft", "energy_above_hull_meV_per_atom": 59, "magnetic_order": "ferromagnetic", "kind_of_order_is_decided_in_this_method": false}, "notes_on_the_results": {"notes": ["In 10²¹ V/m², Vzz comes out as +8.0 (asymmetry 0.11) at Ce. That isn't given as a value, since the f shell may be partly filled, and this calculation can't be relied on for which of its orbitals are filled.", "At Cd, S1 and S2, a coarser mesh of k-points may change the gradient by up to a quarter, or by 0.04 × 10²¹ V/m² where it is small.", "The remaining notes are on the crystal's structure and ground state.", "The magnetic order is undecided, since the lowest states are too close to rank with confidence.", "The ground state's Fermi level lies less than 0.1 eV above a gap of about 0.7 eV, with 1 electron between them for every 15 atoms, and less than 0.1 eV below a gap of about 0.4 eV, with 2 holes between them for every 15 atoms."]}, "run_times": {"this_property": ["r²SCAN+rVV10 single point with electric field gradients (15 atoms, 448 k-points, spin-polarised): 64 s on 16 vCPUs (Intel Xeon).", "r²SCAN+rVV10 single point with electric field gradients on a coarser k-mesh as a check (15 atoms, 6×6×6 k-mesh, spin-polarised): 1.8 min on 4 vCPUs (Intel Xeon).", "Together these used 24 vCPU-minutes."]}}